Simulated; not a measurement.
{"material": "amorphous Al₀.₉Hf₀.₁O₁.₅₅ on GaAs", "family": "amorphous insulators on silicon, germanium and other cubic channels", "design": {"channel": "GaAs", "host": "Al", "guest": "Hf", "share": 0.1, "nitrogen": 0}, "what": "one periodic stack of amorphous Al₀.₉Hf₀.₁O₁.₅₅ and GaAs(001), with two interfaces", "formula": "Al54Ga48Hf6As40O105", "method": "A stack is periodic, with two abrupt interfaces on GaAs(001), and has no native oxide, interlayer, hydrogen or fixed charge. Both of the channel's faces end in Ga. The insulator has just enough extra anions to take the electrons of the faces' cut bonds. The insulator was melted and quenched between the faces by the learned potential PET-MAD, with every mass set to 25 u, under restraints that keep the channel whole, its back bonds free of anions, the anions apart and the film unpolarised. Then r²SCAN relaxed it for up to about eight steps at one k-point, with the channel's inner planes held, and lined up the two sides by the potentials at their atoms. The insulator's edges are medians over 6 cells of the glass alone, which PET-MAD quenched and r²SCAN relaxed. They are from PBE0 with 1/ε∞ of exact exchange, in one snapshot of PET-MAD's zero-point and 300 K vibrations. The channel's edges are HSE06's at r²SCAN's lattice, with the valence edge raised as spin–orbit coupling raises r²SCAN's. The code is our DFT code, but for the channel's lattice and spin–orbit shift and the glass's ε∞, which are VASP's.", "check_against_measurements": {"summary": "This method failed its check, against internal photoemission from one group on 12 channels and photoemission from seven groups on silicon. Between channels, a change in the insulator's conduction edge over the channel's valence edge was 0.68 eV off (root mean square), where 0.5 was allowed and predicting no change gives 0.70. A change of insulator was 0.69 eV off for electrons, against 0.64, and 0.87 for holes, against 0.92. Without silica, both were about twice as far off as predicting no change. Against internal photoemission, the conduction edges of insulators other than silica lay 0.5 eV too low on silicon, on average, and 0.5 eV too high on germanium. Barriers for holes were 0.7 eV too high on average, and Al₂O₃'s and HfO₂'s on silicon 0.9 to 2.3 eV too high. Nine of the alloy channels weren't compared, SiGe among them. The channel's gap, which the barrier for electrons subtracts, is unchecked, as are the density, the permittivity and the bonds.", "properties": {}}, "caveats": ["The potential feels no long-range field, and it sets where the ions near the interface end up, and so the interface's dipole. Melting eight pairs again in r²SCAN moved their mean barriers by up to 0.7 eV, and the standard errors leave that out.", "A stack has a gap if r²SCAN gives it over 0.3 eV at its one k-point. The others are averaged in, and the mean is unsound if they are the majority.", "By our own rule, a cell is partly crystallised if its cations' strongest Bragg peak is over half a perfect crystal's. Glassy ones have 0.15 to 0.4 of it, and some lie between.", "The hybrid's gaps of these glasses can miss those of real films by about 2 eV either way. Silica's is 9.9 eV against a measured 8.9 (Afanas'ev and Stesmans, 2000)."], "against_photoemission": "This very pair wasn't compared. In the check's Al₂O₃ on GaAs, the insulator's conduction edge over the channel's valence edge is 0.12 eV below one group's measured value, and the barrier for holes is 1.19 eV above what follows from that group's gap of the insulator. This design may miss by another amount.", "this_stack": {"electron_barrier_ev": 2.311, "hole_barrier_ev": 3.564, "r2scan_gap_at_one_k_point_ev": 1.726}, "mean_of_all_stacks": {"electron_barrier_ev": 2.441, "hole_barrier_ev": 3.434, "percent_with_a_gap": 100.0}, "partly_crystallised": false, "strongest_bragg_peak_of_the_cations": 0.21, "mean_atom_of_the_channel_faces": {"bonds_to_insulator_anions": 1.875, "bonds_to_insulator_cations": 0.25, "bonds_along_the_face": 0.0, "share_with_under_four_bonds": 0.125}, "largest_force_left_ev_angstrom": 0.091, "quench_ps": 13.8, "structure_from_learned_potential": {"lattice_angstrom": [[11.336, 0.0, 0.0], [0.0, 11.336, 0.0], [0.0, 0.0, 33.116]], "sites_fractional": [["Ga", 0.0079, 0.0143, 0.4169], ["Ga", 0.2466, 0.2171, 0.4273], ["Ga", 0.0077, 0.517, 0.4255], ["Ga", 0.2857, 0.8007, 0.4313], ["Ga", 0.4863, 0.0274, 0.4251], ["Ga", 0.6997, 0.2398, 0.4314], ["Ga", 0.5266, 0.5198, 0.4361], ["Ga", 0.7179, 0.7379, 0.4278], ["As", 0.1329, 0.3763, 0.3897], ["As", 0.3711, 0.1312, 0.3763], ["As", 0.1309, 0.8738, 0.3832], ["As", 0.3844, 0.6378, 0.392], ["As", 0.6232, 0.3861, 0.3848], ["As", 0.8571, 0.1337, 0.3865], ["As", 0.617, 0.8855, 0.3866], ["As", 0.8707, 0.6333, 0.3859], ["Ga", 0.9991, 0.254, 0.3445], ["Ga", 0.2469, 0.9981, 0.339], ["Ga", 0.0008, 0.7503, 0.3418], ["Ga", 0.2566, 0.5084, 0.3461], ["Ga", 0.5058, 0.26, 0.3407], ["Ga", 0.7491, 0.0005, 0.3424], ["Ga", 0.4993, 0.7523, 0.3437], ["Ga", 0.7534, 0.5002, 0.3421], ["As", 0.125, 0.125, 0.2995], ["As", 0.375, 0.375, 0.2995], ["As", 0.125, 0.625, 0.2995], ["As", 0.375, 0.875, 0.2995], ["As", 0.625, 0.125, 0.2995], ["As", 0.875, 0.375, 0.2995], ["As", 0.625, 0.625, 0.2995], ["As", 0.875, 0.875, 0.2995], ["Ga", 0.0, 0.0, 0.2567], ["Ga", 0.25, 0.25, 0.2567], ["Ga", 0.0, 0.5, 0.2567], ["Ga", 0.25, 0.75, 0.2567], ["Ga", 0.5, 0.0, 0.2567], ["Ga", 0.75, 0.25, 0.2567], ["Ga", 0.5, 0.5, 0.2567], ["Ga", 0.75, 0.75, 0.2567], ["As", 0.125, 0.375, 0.214], ["As", 0.375, 0.125, 0.214], ["As", 0.125, 0.875, 0.214], ["As", 0.375, 0.625, 0.214], ["As", 0.625, 0.375, 0.214], ["As", 0.875, 0.125, 0.214], ["As", 0.625, 0.875, 0.214], ["As", 0.875, 0.625, 0.214], ["Ga", 0.0, 0.25, 0.1712], ["Ga", 0.25, 0.0, 0.1712], ["Ga", 0.0, 0.75, 0.1712], ["Ga", 0.25, 0.5, 0.1712], ["Ga", 0.5, 0.25, 0.1712], ["Ga", 0.75, 0.0, 0.1712], ["Ga", 0.5, 0.75, 0.1712], ["Ga", 0.75, 0.5, 0.1712], ["As", 0.125, 0.125, 0.1284], ["As", 0.375, 0.375, 0.1284], ["As", 0.125, 0.625, 0.1284], ["As", 0.375, 0.875, 0.1284], ["As", 0.625, 0.125, 0.1284], ["As", 0.875, 0.375, 0.1284], ["As", 0.625, 0.625, 0.1284], ["As", 0.875, 0.875, 0.1284], ["Ga", 0.0053, 0.9956, 0.0861], ["Ga", 0.2561, 0.2451, 0.0844], ["Ga", 0.0022, 0.4958, 0.0856], ["Ga", 0.2548, 0.7466, 0.0846], ["Ga", 0.4975, 0.9974, 0.0844], ["Ga", 0.7482, 0.256, 0.0867], ["Ga", 0.505, 0.4914, 0.0846], ["Ga", 0.7498, 0.7518, 0.0875], ["As", 0.1212, 0.3603, 0.0403], ["As", 0.3767, 0.1205, 0.038], ["As", 0.1336, 0.8761, 0.0412], ["As", 0.3839, 0.6181, 0.0426], ["As", 0.6378, 0.3751, 0.039], ["As", 0.8736, 0.1258, 0.0484], ["As", 0.6274, 0.8716, 0.0444], ["As", 0.8781, 0.629, 0.0458], ["Ga", 0.0073, 0.211, 0.0007], ["Ga", 0.2342, 0.011, 0.9932], ["Ga", 0.9721, 0.7818, 0.006], ["Ga", 0.2221, 0.5229, 0.0091], ["Ga", 0.5314, 0.2248, 0.9993], ["Ga", 0.7473, 0.008, 0.0058], ["Ga", 0.54, 0.721, 0.0003], ["Ga", 0.754, 0.5279, 0.9975], ["O", 0.9499, 0.5713, 0.8179], ["Al", 0.8604, 0.6818, 0.7994], ["O", 0.5625, 0.1569, 0.4522], ["O", 0.9207, 0.7658, 0.6116], ["Al", 0.1823, 0.518, 0.5753], ["Al", 0.2236, 0.2064, 0.7652], ["O", 0.4187, 0.521, 0.7908], ["O", 0.4126, 0.5018, 0.7076], ["Al", 0.6681, 0.3459, 0.7674], ["O", 0.2765, 0.3967, 0.5824], ["O", 0.5479, 0.6371, 0.6559], ["O", 0.8122, 0.1581, 0.85], ["O", 0.8768, 0.9148, 0.9876], ["O", 0.508, 0.2674, 0.948], ["Al", 0.3039, 0.0925, 0.6601], ["O", 0.1648, 0.4726, 0.6843], ["O", 0.6151, 0.0896, 0.8897], ["Al", 0.9219, 0.7476, 0.704], ["O", 0.4762, 0.8684, 0.8954], ["O", 0.042, 0.4637, 0.5529], ["O", 0.0966, 0.0921, 0.9753], ["O", 0.4219, 0.7703, 0.5938], ["Al", 0.0025, 0.4781, 0.6847], ["Al", 0.0287, 0.091, 0.926], ["Al", 0.0472, 0.5613, 0.7709], ["O", 0.7069, 0.6637, 0.8053], ["Al", 0.767, 0.7824, 0.626], ["O", 0.7737, 0.0631, 0.5195], ["Al", 0.4358, 0.409, 0.7499], ["O", 0.4201, 0.244, 0.6038], ["O", 0.7604, 0.2896, 0.4779], ["Al", 0.6155, 0.5417, 0.6176], ["O", 0.9224, 0.3757, 0.8745], ["Hf", 0.3748, 0.8103, 0.8479], ["Hf", 0.5228, 0.1013, 0.7415], ["O", 0.4305, 0.8082, 0.9771], ["Al", 0.0627, 0.1046, 0.4902], ["O", 0.5272, 0.6511, 0.5264], ["O", 0.4506, 0.1052, 0.679], ["O", 0.2923, 0.746, 0.9018], ["O", 0.1063, 0.2288, 0.583], ["O", 0.9933, 0.4567, 0.7377], ["O", 0.7171, 0.8697, 0.928], ["Al", 0.1705, 0.6753, 0.8789], ["Hf", 0.6857, 0.714, 0.5266], ["Al", 0.3178, 0.9528, 0.7382], ["O", 0.4589, 0.4011, 0.4631], ["O", 0.6019, 0.8775, 0.5457], ["O", 0.6714, 0.9219, 0.8459], ["O", 0.0254, 0.542, 0.4764], ["O", 0.059, 0.9835, 0.8292], ["O", 0.9465, 0.2239, 0.9462], ["O", 0.8872, 0.4801, 0.9543], ["Al", 0.4843, 0.1428, 0.5678], ["O", 0.7253, 0.8723, 0.7648], ["O", 0.1433, 0.4766, 0.8138], ["Al", 0.1999, 0.3309, 0.7019], ["O", 0.3203, 0.7109, 0.6765], ["O", 0.9822, 0.2198, 0.5117], ["O", 0.6518, 0.0279, 0.705], ["Hf", 0.622, 0.8453, 0.7125], ["Al", 0.7142, 0.2659, 0.5971], ["O", 0.4738, 0.0098, 0.6021], ["O", 0.7552, 0.8219, 0.4742], ["O", 0.7758, 0.7825, 0.6817], ["O", 0.6083, 0.1039, 0.7937], ["O", 0.1989, 0.5984, 0.7515], ["O", 0.0974, 0.2421, 0.7317], ["Al", 0.766, 0.3381, 0.6798], ["Al", 0.6299, 0.1984, 0.9277], ["O", 0.7844, 0.3063, 0.7337], ["O", 0.886, 0.8312, 0.8168], ["Al", 0.976, 0.5882, 0.5226], ["O", 0.1286, 0.5994, 0.6147], ["O", 0.4908, 0.2774, 0.5348], ["O", 0.9394, 0.6109, 0.6722], ["O", 0.6445, 0.1303, 0.5808], ["Al", 0.4407, 0.7482, 0.6464], ["Al", 0.8636, 0.8612, 0.9378], ["O", 0.6046, 0.4849, 0.7524], ["O", 0.4665, 0.527, 0.5928], ["O", 0.6283, 0.393, 0.593], ["Al", 0.3631, 0.8487, 0.9343], ["O", 0.9605, 0.8933, 0.7284], ["Al", 0.006, 0.5855, 0.9423], ["Al", 0.0327, 0.6891, 0.6378], ["Al", 0.2685, 0.559, 0.7979], ["Al", 0.419, 0.6429, 0.5622], ["O", 0.2698, 0.6217, 0.5462], ["O", 0.6363, 0.6258, 0.4559], ["O", 0.9368, 0.6761, 0.7528], ["O", 0.9428, 0.7283, 0.9507], ["O", 0.6655, 0.1209, 0.975], ["O", 0.0524, 0.7636, 0.8749], ["O", 0.3659, 0.9412, 0.4531], ["Al", 0.8743, 0.9271, 0.7703], ["O", 0.3358, 0.1024, 0.7553], ["O", 0.1965, 0.7502, 0.4711], ["O", 0.4706, 0.9229, 0.7428], ["Al", 0.2083, 0.7508, 0.5223], ["Al", 0.8352, 0.9353, 0.496], ["Hf", 0.5959, 0.0469, 0.6449], ["O", 0.179, 0.0654, 0.5217], ["O", 0.5102, 0.7518, 0.8125], ["Al", 0.8225, 0.2112, 0.5158], ["Al", 0.9831, 0.8816, 0.857], ["O", 0.2927, 0.3383, 0.7469], ["O", 0.0535, 0.728, 0.539], ["O", 0.5321, 0.8713, 0.6617], ["Al", 0.2751, 0.5862, 0.7015], ["O", 0.3084, 0.8708, 0.5328], ["O", 0.828, 0.6146, 0.5275], ["Al", 0.1383, 0.0714, 0.5748], ["O", 0.2472, 0.2446, 0.6621], ["Al", 0.1163, 0.8881, 0.7127], ["O", 0.2613, 0.6722, 0.8339], ["Al", 0.466, 0.2602, 0.4823], ["Al", 0.8762, 0.3486, 0.9261], ["Al", 0.2563, 0.2584, 0.6069], ["O", 0.232, 0.9878, 0.6917], ["O", 0.3305, 0.1811, 0.474], ["O", 0.843, 0.2787, 0.5657], ["O", 0.1027, 0.1352, 0.8833], ["O", 0.7349, 0.3047, 0.9083], ["Al", 0.657, 0.8147, 0.8089], ["O", 0.921, 0.3531, 0.6736], ["Al", 0.6169, 0.9309, 0.8967], ["Al", 0.5681, 0.5546, 0.7006], ["O", 0.7124, 0.2211, 0.6486], ["Al", 0.0005, 0.3117, 0.5566], ["O", 0.1152, 0.1243, 0.4411], ["O", 0.8915, 0.0746, 0.7791], ["O", 0.8305, 0.8669, 0.5448], ["Al", 0.9688, 0.8344, 0.567], ["O", 0.3062, 0.9632, 0.8421], ["O", 0.1668, 0.1748, 0.8117], ["O", 0.6944, 0.361, 0.8182], ["Al", 0.4637, 0.3767, 0.5776], ["O", 0.9519, 0.3061, 0.7974], ["O", 0.0826, 0.5461, 0.8948], ["O", 0.6945, 0.6709, 0.5961], ["O", 0.1237, 0.5939, 0.9756], ["O", 0.7251, 0.9352, 0.6158], ["Al", 0.1878, 0.0569, 0.8462], ["O", 0.5671, 0.6875, 0.7344], ["O", 0.441, 0.0448, 0.5298], ["O", 0.2046, 0.8669, 0.7553], ["Al", 0.448, 0.9024, 0.562], ["Al", 0.6777, 0.0802, 0.8386], ["O", 0.9461, 0.9604, 0.9061], ["O", 0.2711, 0.9659, 0.9433], ["Al", 0.3184, 0.014, 0.5001], ["Hf", 0.976, 0.152, 0.8217], ["O", 0.5302, 0.2831, 0.7496], ["O", 0.0671, 0.7824, 0.6784], ["Al", 0.7102, 0.9798, 0.5633], ["O", 0.2532, 0.0874, 0.6092], ["Al", 0.5591, 0.6142, 0.7827], ["O", 0.6428, 0.6213, 0.9765], ["O", 0.0344, 0.9656, 0.5776], ["Al", 0.9472, 0.3095, 0.7435], ["Al", 0.7847, 0.3131, 0.855], ["O", 0.9652, 0.988, 0.474], ["Al", 0.0249, 0.4727, 0.8495], ["O", 0.6726, 0.4649, 0.6709]]}, "structure_after_r2scan": {"lattice_angstrom": [[11.336, 0.0, 0.0], [0.0, 11.336, 0.0], [0.0, 0.0, 33.116]], "sites_fractional": [["Ga", 0.0067, 0.0133, 0.4169], ["Ga", 0.2449, 0.2156, 0.4278], ["Ga", 0.0067, 0.5132, 0.4255], ["Ga", 0.2829, 0.7973, 0.4311], ["Ga", 0.4843, 0.0236, 0.4252], ["Ga", 0.6984, 0.2358, 0.4319], ["Ga", 0.5247, 0.515, 0.436], ["Ga", 0.717, 0.7337, 0.4279], ["As", 0.1323, 0.3748, 0.3897], ["As", 0.3703, 0.131, 0.3767], ["As", 0.1301, 0.8739, 0.3833], ["As", 0.3833, 0.6357, 0.3922], ["As", 0.6238, 0.3839, 0.385], ["As", 0.8554, 0.1315, 0.3867], ["As", 0.6159, 0.8828, 0.3872], ["As", 0.871, 0.6324, 0.3863], ["Ga", 0.9981, 0.2528, 0.3448], ["Ga", 0.2471, 0.9981, 0.3393], ["Ga", 0.0002, 0.7498, 0.342], ["Ga", 0.2565, 0.5075, 0.3462], ["Ga", 0.5055, 0.2592, 0.3411], ["Ga", 0.7471, 0.9982, 0.3426], ["Ga", 0.4982, 0.7505, 0.3438], ["Ga", 0.7532, 0.4997, 0.3425], ["As", 0.125, 0.125, 0.2995], ["As", 0.375, 0.375, 0.2995], ["As", 0.125, 0.625, 0.2995], ["As", 0.375, 0.875, 0.2995], ["As", 0.625, 0.125, 0.2995], ["As", 0.875, 0.375, 0.2995], ["As", 0.625, 0.625, 0.2995], ["As", 0.875, 0.875, 0.2995], ["Ga", 0.0, 0.0, 0.2567], ["Ga", 0.25, 0.25, 0.2567], ["Ga", 0.0, 0.5, 0.2567], ["Ga", 0.25, 0.75, 0.2567], ["Ga", 0.5, 0.0, 0.2567], ["Ga", 0.75, 0.25, 0.2567], ["Ga", 0.5, 0.5, 0.2567], ["Ga", 0.75, 0.75, 0.2567], ["As", 0.125, 0.375, 0.214], ["As", 0.375, 0.125, 0.214], ["As", 0.125, 0.875, 0.214], ["As", 0.375, 0.625, 0.214], ["As", 0.625, 0.375, 0.214], ["As", 0.875, 0.125, 0.214], ["As", 0.625, 0.875, 0.214], ["As", 0.875, 0.625, 0.214], ["Ga", 0.0, 0.25, 0.1712], ["Ga", 0.25, 0.0, 0.1712], ["Ga", 0.0, 0.75, 0.1712], ["Ga", 0.25, 0.5, 0.1712], ["Ga", 0.5, 0.25, 0.1712], ["Ga", 0.75, 0.0, 0.1712], ["Ga", 0.5, 0.75, 0.1712], ["Ga", 0.75, 0.5, 0.1712], ["As", 0.125, 0.125, 0.1284], ["As", 0.375, 0.375, 0.1284], ["As", 0.125, 0.625, 0.1284], ["As", 0.375, 0.875, 0.1284], ["As", 0.625, 0.125, 0.1284], ["As", 0.875, 0.375, 0.1284], ["As", 0.625, 0.625, 0.1284], ["As", 0.875, 0.875, 0.1284], ["Ga", 0.0064, 0.9944, 0.0861], ["Ga", 0.2563, 0.2441, 0.0842], ["Ga", 0.0025, 0.4948, 0.0856], ["Ga", 0.2549, 0.7464, 0.0846], ["Ga", 0.4975, 0.9966, 0.0843], ["Ga", 0.7485, 0.2555, 0.0865], ["Ga", 0.5042, 0.4913, 0.0845], ["Ga", 0.75, 0.751, 0.0875], ["As", 0.1205, 0.3596, 0.04], ["As", 0.3741, 0.117, 0.0376], ["As", 0.1321, 0.8736, 0.0404], ["As", 0.3828, 0.6184, 0.0422], ["As", 0.6369, 0.3741, 0.0384], ["As", 0.8739, 0.1242, 0.0485], ["As", 0.6257, 0.8687, 0.0443], ["As", 0.8766, 0.6263, 0.0456], ["Ga", 0.0062, 0.2103, 0.0008], ["Ga", 0.2316, 0.008, 0.992], ["Ga", 0.9698, 0.7782, 0.0056], ["Ga", 0.2187, 0.5245, 0.0091], ["Ga", 0.528, 0.2225, 0.9998], ["Ga", 0.7469, 0.0057, 0.0066], ["Ga", 0.538, 0.7195, 0.9994], ["Ga", 0.7518, 0.527, 0.997], ["O", 0.9408, 0.5629, 0.8176], ["Al", 0.8557, 0.6776, 0.7997], ["O", 0.5609, 0.1532, 0.4519], ["O", 0.9206, 0.7578, 0.6116], ["Al", 0.1824, 0.5118, 0.576], ["Al", 0.2209, 0.1996, 0.7663], ["O", 0.4124, 0.5163, 0.7901], ["O", 0.4088, 0.4949, 0.7072], ["Al", 0.6655, 0.3416, 0.7672], ["O", 0.276, 0.3898, 0.5836], ["O", 0.5453, 0.6318, 0.656], ["O", 0.8065, 0.1527, 0.8508], ["O", 0.8745, 0.9112, 0.9876], ["O", 0.5022, 0.26, 0.948], ["Al", 0.301, 0.0846, 0.6607], ["O", 0.1599, 0.4629, 0.6841], ["O", 0.6094, 0.0834, 0.89], ["Al", 0.921, 0.7436, 0.7047], ["O", 0.4703, 0.8634, 0.8943], ["O", 0.042, 0.4563, 0.5538], ["O", 0.0946, 0.0918, 0.9752], ["O", 0.4212, 0.7637, 0.5937], ["Al", 0.9969, 0.47, 0.684], ["Al", 0.0217, 0.0878, 0.9268], ["Al", 0.0402, 0.5537, 0.7707], ["O", 0.7016, 0.661, 0.8052], ["Al", 0.7673, 0.7755, 0.6263], ["O", 0.7743, 0.0559, 0.5203], ["Al", 0.4319, 0.4033, 0.7499], ["O", 0.4193, 0.2361, 0.6044], ["O", 0.7595, 0.283, 0.4787], ["Al", 0.6135, 0.5347, 0.6185], ["O", 0.9147, 0.3709, 0.8753], ["Hf", 0.3681, 0.8047, 0.8476], ["Hf", 0.5209, 0.0957, 0.7417], ["O", 0.4308, 0.8086, 0.9757], ["Al", 0.0621, 0.1003, 0.4907], ["O", 0.5265, 0.6453, 0.5261], ["O", 0.4477, 0.0985, 0.6792], ["O", 0.2876, 0.7401, 0.9016], ["O", 0.1055, 0.2205, 0.5836], ["O", 0.9865, 0.4474, 0.7372], ["O", 0.7125, 0.8624, 0.9272], ["Al", 0.1657, 0.6685, 0.8791], ["Hf", 0.6858, 0.7069, 0.5268], ["Al", 0.316, 0.9468, 0.7394], ["O", 0.4556, 0.3947, 0.4617], ["O", 0.6014, 0.8712, 0.5455], ["O", 0.6662, 0.917, 0.8457], ["O", 0.0241, 0.5287, 0.4768], ["O", 0.0559, 0.9789, 0.83], ["O", 0.9403, 0.2201, 0.9467], ["O", 0.8818, 0.4773, 0.9542], ["Al", 0.4836, 0.1368, 0.5678], ["O", 0.7232, 0.8688, 0.7649], ["O", 0.136, 0.473, 0.8126], ["Al", 0.1954, 0.3224, 0.7025], ["O", 0.3165, 0.7021, 0.6758], ["O", 0.9808, 0.2135, 0.5128], ["O", 0.6492, 0.0223, 0.7052], ["Hf", 0.6208, 0.8396, 0.7123], ["Al", 0.713, 0.2602, 0.5981], ["O", 0.4741, 0.0029, 0.6017], ["O", 0.7546, 0.8165, 0.4743], ["O", 0.7752, 0.7772, 0.6818], ["O", 0.6048, 0.099, 0.7941], ["O", 0.1927, 0.5916, 0.7503], ["O", 0.0926, 0.2356, 0.7331], ["Al", 0.7638, 0.3337, 0.6796], ["Al", 0.6253, 0.1911, 0.9285], ["O", 0.7855, 0.3025, 0.734], ["O", 0.8834, 0.8268, 0.8172], ["Al", 0.9752, 0.5785, 0.5229], ["O", 0.1301, 0.5965, 0.6149], ["O", 0.4878, 0.2725, 0.5351], ["O", 0.9419, 0.6074, 0.6734], ["O", 0.644, 0.1248, 0.5809], ["Al", 0.4376, 0.742, 0.6465], ["Al", 0.8585, 0.8564, 0.9381], ["O", 0.6005, 0.4804, 0.7528], ["O", 0.465, 0.521, 0.5931], ["O", 0.6259, 0.3862, 0.594], ["Al", 0.3583, 0.8444, 0.9335], ["O", 0.9591, 0.8885, 0.7299], ["Al", 0.0011, 0.5817, 0.942], ["Al", 0.0339, 0.6846, 0.6386], ["Al", 0.262, 0.555, 0.797], ["Al", 0.4189, 0.6363, 0.5622], ["O", 0.27, 0.6134, 0.546], ["O", 0.6354, 0.6205, 0.455], ["O", 0.9327, 0.67, 0.7531], ["O", 0.9366, 0.7234, 0.9507], ["O", 0.6628, 0.1168, 0.9757], ["O", 0.0487, 0.7584, 0.8754], ["O", 0.3626, 0.9373, 0.4527], ["Al", 0.8723, 0.9246, 0.7714], ["O", 0.3337, 0.0965, 0.756], ["O", 0.1956, 0.7404, 0.4705], ["O", 0.4691, 0.9176, 0.7432], ["Al", 0.2081, 0.742, 0.5218], ["Al", 0.8355, 0.9288, 0.4964], ["Hf", 0.593, 0.0426, 0.6451], ["O", 0.1787, 0.0596, 0.5218], ["O", 0.5036, 0.7475, 0.8118], ["Al", 0.8213, 0.2048, 0.5167], ["Al", 0.9798, 0.8767, 0.8577], ["O", 0.2898, 0.3302, 0.747], ["O", 0.0529, 0.7191, 0.5382], ["O", 0.5285, 0.8652, 0.6622], ["Al", 0.27, 0.5777, 0.7008], ["O", 0.3085, 0.8628, 0.5321], ["O", 0.8272, 0.6064, 0.5267], ["Al", 0.1379, 0.0634, 0.575], ["O", 0.2436, 0.236, 0.6627], ["Al", 0.1141, 0.883, 0.714], ["O", 0.255, 0.6664, 0.8335], ["Al", 0.464, 0.2556, 0.4825], ["Al", 0.8692, 0.3446, 0.9268], ["Al", 0.2552, 0.2506, 0.6076], ["O", 0.2297, 0.9815, 0.6929], ["O", 0.3296, 0.1751, 0.4739], ["O", 0.8415, 0.272, 0.5667], ["O", 0.0932, 0.132, 0.8835], ["O", 0.7284, 0.2988, 0.9088], ["Al", 0.6503, 0.8112, 0.8083], ["O", 0.9125, 0.3547, 0.667], ["Al", 0.6113, 0.9244, 0.8966], ["Al", 0.5637, 0.5494, 0.7009], ["O", 0.7073, 0.2145, 0.6496], ["Al", 0.9989, 0.3047, 0.558], ["O", 0.1123, 0.1238, 0.4412], ["O", 0.8933, 0.0726, 0.7802], ["O", 0.83, 0.8581, 0.5449], ["Al", 0.9686, 0.8245, 0.5668], ["O", 0.3015, 0.9585, 0.842], ["O", 0.1648, 0.1704, 0.8129], ["O", 0.6891, 0.3529, 0.8182], ["Al", 0.4603, 0.3703, 0.5787], ["O", 0.9515, 0.304, 0.8009], ["O", 0.0764, 0.5402, 0.8942], ["O", 0.6944, 0.6634, 0.5968], ["O", 0.12, 0.5922, 0.9749], ["O", 0.7237, 0.9277, 0.616], ["Al", 0.1842, 0.0528, 0.8476], ["O", 0.5635, 0.6825, 0.7343], ["O", 0.4397, 0.0386, 0.5298], ["O", 0.2034, 0.8596, 0.7561], ["Al", 0.4476, 0.8954, 0.5617], ["Al", 0.6724, 0.0751, 0.8393], ["O", 0.9416, 0.9563, 0.9064], ["O", 0.2658, 0.9622, 0.9418], ["Al", 0.3173, 0.0074, 0.5003], ["Hf", 0.9733, 0.1475, 0.8249], ["O", 0.5285, 0.2782, 0.7486], ["O", 0.0647, 0.7818, 0.6784], ["Al", 0.7092, 0.9728, 0.5638], ["O", 0.2523, 0.079, 0.6097], ["Al", 0.554, 0.61, 0.7828], ["O", 0.6406, 0.6193, 0.9755], ["O", 0.0363, 0.9549, 0.5766], ["Al", 0.9455, 0.3013, 0.7479], ["Al", 0.7779, 0.3079, 0.8559], ["O", 0.9646, 0.9836, 0.4738], ["Al", 0.0179, 0.4649, 0.8489], ["O", 0.6674, 0.4589, 0.6717]]}, "definitions": "The barrier for holes is the channel's valence edge less the insulator's, and that for electrons is the insulator's conduction edge less the channel's. By our own rule, the glass's valence edge passes over one filled level for every 20 anions, which in oxides usually puts it 0.2 to 0.7 eV under the highest, and with nitrogen can put it further. Its conduction edge passes over up to as many empty levels that are spread over fewer than ten atoms.", "run_times": ["r²SCAN and HSE06 on the channel's crystal in our DFT code (8 atoms): 46 s on 16 vCPUs (Intel Xeon).", "melt, quench and vibrations of the glass with PET-MAD, 6 runs (120 atoms): 1,011 to 3,952 s each on 4 vCPUs (AMD EPYC, Intel Xeon).", "r²SCAN relaxation of the glass in our DFT code, 6 runs (120 atoms): 106 to 282 s each on 16 vCPUs (AMD EPYC, Intel Xeon).", "levels of the glass in our DFT code, once with HSE06 and twice with dielectric-dependent PBE0, 6 runs (120 atoms): 231 to 403 s each on 16 vCPUs (AMD EPYC, Intel Xeon).", "melt and quench of the insulator on the channel with PET-MAD, 10 runs (253 atoms): 1,034 to 4,592 s each on 16 vCPUs (AMD EPYC).", "r²SCAN relaxation of the stack in our DFT code, 10 runs (253 atoms): 225 to 399 s each on 16 vCPUs (AMD EPYC, Intel Xeon)."]}